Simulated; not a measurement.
{"formula": "Rh2SnTe", "space_group": "P2_1/c", "property": "Mössbauer parameters", "of": {"nucleus": "119Sn"}, "method": {"name": "r²SCAN", "program": "dft", "known_error": "In our tests its isomer shifts missed 27 measured ones by 0.12 mm/s on average, and its splittings were typically a quarter off, and too large for tin(II)."}, "notes": ["The parameters are for atoms at rest. Velocities are for the γ ray of 23.87 keV. The splitting has the sign of eQVzz, for the excited level's tabulated quadrupole moment Q of −132 mb (Stone, IAEA, INDC(NDS)-0833, 2021).", "The isomer shift is against CaSnO₃ or SnO₂, from the density at the nucleus by a straight line that is fitted to the measured shifts of 27 sites. How well it ranks similar crystals hasn't been tested.", "Spin–orbit coupling is left out, which can move the gradients at and beside Sn and Te. In our tests it moved some heavy elements' by next to nothing, and Bi's in Bi₂Se₃ by over half."], "structure": {"cell": {"a": 7.889, "b": 6.412, "c": 5.968, "beta": 90.11}, "sites": [["Rh", "4e", 0.121, 0.1995, 0.0086], ["Rh", "4e", 0.3706, 0.6959, 0.4942], ["Sn", "4e", 0.3797, 0.0994, 0.2988], ["Te", "4e", 0.1327, 0.5843, 0.1995]], "relaxed_in": "r²SCAN", "starting_structure": "a calculated one from the Alexandria database"}, "values": {"sites": {"Sn": {"isomer_shift_mm_per_s": 1.75, "quadrupole_splitting_mm_per_s": -1.15, "Vzz_1e21_V_per_m2": 13.0, "asymmetry": 0.63, "Vzz_axis": "at 87° to its shortest bond (to Rh)"}}}, "ground_state": {"method": "r²SCAN", "program": "dft", "energy_above_hull_meV_per_atom": 27, "magnetic_order": "none"}, "notes_on_the_results": {"notes": ["By Löwdin's projections, Sn's valence shell holds 1.42 s and 2.57 p electrons, of which the p orbital along the axis of Vzz holds 0.78 electrons, and the two across it 0.89 each on average. These counts move charge from anions to cations, so they compare only between sites with like neighbours, and to about 0.03 electron. In our tests an imbalance of under 0.2 electron followed the gradient poorly. In a few test crystals an s electron was worth about +3.6 mm/s of shift, and a p electron −0.4."]}, "run_times": {"this_property": ["r²SCAN single point with electric field gradients, 2 runs (16 atoms): 29 s (280 k-points) and 33 s (648 k-points) on 16 vCPUs (Intel Xeon).", "r²SCAN single point (16 atoms, 280 k-points): 30 s on 16 vCPUs (Intel Xeon).", "Together these used 25 vCPU-minutes."]}}